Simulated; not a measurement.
{"material": "amorphous SiO₂/largely crystalline HfO₂ with an oxide layer of 50% Lu and 50% Nd", "family": "dipole layers between amorphous silica and largely crystalline hafnia", "design": {"dopant": "Lu", "codopant": "Nd", "share": 50}, "added_cations_1e14_per_cm2": {"Lu": 3.63, "Nd": 3.63}, "method": "Learned potentials made this structure. NEP89 quenched the two films, and PET-MAD relaxed them, and then, with every mass set to 25 u, melted the middle of the stack at 5000 K, held it at 3200 K for 4.5 ps, cooled it to 1400 K in 9 ps and then to 100 K, and relaxed it. r²SCAN in our DFT code at 500 eV (PAW, Γ point, dipole correction) then relaxed it for up to 12 steps, towards 0.12 eV/Å. Atoms tagged 0 stayed where the potentials put them, and those tagged 2 moved as one body. The undoped stacks' and crystalline oxides' values were calculated beforehand in our DFT code, with the same PAW files. A threshold shift is the vacuum step of a blank, which is the same stack with a layer of HfO₂, less this stack's. The learned potential is poor for open 4f shells, so it melted La in place of Nd, and only the DFT relaxation tells the two apart. There Nd is trivalent, with its 4f electrons held in the core, so their levels are left out of the gap.", "check_against_measurements": "This method missed its check: for six elements, differences between mean shifts were 0.32 V off, where 0.25 was allowed and predicting no change gives 0.44. That supports a large change's direction, and not its size. The other quantities are unchecked. No measured shift was compared for Lu. No measured shift was compared for Nd.", "limits": "There is no silicon channel, gate metal or fixed charge, and the layer was put at the interface by hand. The potentials have no explicit long-range electrostatics. PET-MAD's energies favour large dipoles more than r²SCAN's do, so it probably exaggerates differences between layers. The slab's free faces can set its gap. The melt's height is fixed by an assumed volume for each oxide, which the added thickness mostly repeats.", "note": "This is one small glass. Its step scatters from glass to glass by 0.6 to 1.2 V, depending on the layer, so only the mean of many is a prediction. A state's shares are as our DFT code divides it among the atoms, and another division would give other shares.", "caution": "Some of these results are doubtful; see the notes after them.", "zero_of_the_shifts": "The blank only adds HfO₂ to HfO₂, which should shift nothing, yet its vacuum step lies 0.26 ± 0.05 V from that of the stack with no layer, for an unknown cause. So the zero of these shifts is unsure by about that much, and those from the blank were mostly more negative than the measured ones.", "threshold_shift_of_all_cells_V": {"mean": -0.295, "standard_error": 0.064, "cells": 128, "mean_from_the_stack_with_no_layer": -0.03}, "r2SCAN": {"vacuum_step_hafnia_less_silica_eV": -0.84, "slab_gap_eV": 3.593, "highest_filled_state_shares": {"O": 0.91, "Si": 0.0, "Hf": 0.01, "Nd": 0.03, "Lu": 0.05}, "lowest_empty_state_shares": {"O": 0.45, "Si": 0.01, "Hf": 0.03, "Nd": 0.21, "Lu": 0.3}, "threshold_shift_V": -0.542, "largest_force_left_eV_per_angstrom": 0.198, "dopants": {"Lu": {"effective_coordination_number": 4.8, "oxygen_bond_angstrom": 2.168, "share_of_its_oxygens_on_Si": 0.21, "share_of_its_oxygens_on_Hf": 0.68}, "Nd": {"effective_coordination_number": 4.91, "oxygen_bond_angstrom": 2.357, "share_of_its_oxygens_on_Si": 0.12, "share_of_its_oxygens_on_Hf": 0.82}}, "Si_O_Si_bridges": 46, "oxygens_on_one_Si": 4, "O_O_bonds": 0}, "structure_from_the_learned_potentials": {"cell_angstrom": [10.5, 10.5, 29.0], "elements": "O O O O O O O O Si O Si O O O Si O Si O O Si O Si O O Si Si Si O O O Si O O O Si O Si O O O Si O O O O O O O O Si Si Si Si O Si O O O O Si O O Si O Si O Si O O O Si Si Hf O O Hf Hf O O O O Hf O O O O O Hf O Hf O O O O Hf O O Hf O Hf O Hf O O O O O O Hf O O O O Hf Hf Hf O Hf O O Hf O O O Hf O Hf O O O Hf Hf O O Hf O Hf O O O Hf O Hf O O Nd Lu O O O O O Nd O Lu Nd O O O Lu Nd Lu O O", "tags": "00101010110110110010100000011110010101010110100010100010111100111010101121212222121221211112112121121212221122221211212211212212212211211112121111111111111111111111", "positions_angstrom": [[5.346, 7.885, 5.472], [6.791, 5.822, 5.872], [8.404, 9.324, 9.54], [0.037, 2.566, 6.688], [8.852, 7.02, 10.42], [3.437, 4.273, 8.106], [9.06, 5.19, 12.234], [1.665, 0.792, 5.719], [3.955, 9.091, 11.431], [7.06, 0.884, 10.466], [1.586, 2.216, 6.482], [7.425, 4.726, 10.103], [0.465, 9.236, 10.439], [2.336, 8.826, 7.218], [8.145, 0.39, 9.377], [1.805, 3.35, 10.067], [7.77, 0.373, 6.32], [4.191, 5.452, 5.848], [7.972, 2.89, 11.943], [1.474, 7.513, 7.694], [5.498, 2.129, 12.105], [8.383, 5.905, 6.142], [7.542, 0.557, 7.916], [5.347, 9.317, 7.668], [9.937, 8.491, 5.932], [5.214, 8.133, 8.783], [2.143, 9.734, 5.857], [0.744, 4.248, 15.99], [4.915, 8.806, 12.662], [4.123, 8.533, 9.885], [10.456, 0.178, 10.952], [5.153, 6.782, 7.867], [8.458, 3.424, 8.007], [3.06, 2.547, 12.219], [2.932, 2.97, 8.921], [3.861, 0.198, 11.241], [5.375, 6.476, 6.27], [7.68, 8.668, 12.025], [8.534, 5.994, 7.767], [2.509, 8.397, 11.753], [9.028, 3.075, 6.509], [9.619, 10.409, 12.324], [9.949, 4.897, 9.715], [8.937, 9.77, 6.021], [0.656, 6.671, 11.524], [9.098, 7.178, 5.395], [3.725, 9.862, 5.416], [1.899, 6.135, 6.915], [9.6, 0.983, 9.802], [8.52, 4.809, 8.877], [7.794, 8.195, 10.486], [2.922, 4.879, 6.676], [5.168, 9.394, 6.039], [10.449, 7.977, 7.386], [8.301, 9.784, 13.03], [0.84, 8.941, 5.153], [6.443, 7.769, 9.774], [1.153, 1.15, 11.321], [8.395, 9.219, 14.512], [1.575, 2.697, 11.562], [6.382, 10.398, 5.606], [2.355, 1.893, 7.868], [1.367, 7.929, 10.729], [4.161, 2.339, 9.781], [6.994, 1.614, 11.908], [8.192, 1.866, 5.812], [4.153, 1.767, 11.309], [2.261, 3.598, 5.884], [1.708, 7.291, 9.275], [8.988, 4.465, 5.657], [9.852, 5.911, 10.978], [7.578, 4.471, 11.734], [3.984, 2.395, 23.422], [9.693, 9.483, 18.072], [2.695, 4.148, 23.792], [5.605, 7.587, 18.586], [1.319, 4.147, 22.322], [0.197, 9.397, 22.026], [7.976, 5.89, 21.832], [7.971, 9.392, 21.831], [3.908, 4.473, 15.085], [3.981, 9.395, 23.423], [4.116, 4.134, 19.874], [5.45, 5.896, 22.024], [5.135, 7.645, 23.843], [6.87, 4.198, 20.176], [2.723, 9.395, 21.84], [5.642, 4.215, 18.434], [6.888, 5.947, 18.261], [0.3, 4.217, 18.195], [4.083, 0.702, 19.916], [7.941, 7.644, 23.784], [6.802, 0.457, 20.037], [4.139, 7.615, 19.998], [1.318, 7.648, 22.324], [9.333, 7.643, 19.936], [2.69, 0.645, 23.794], [3.095, 9.416, 19.76], [1.663, 7.665, 20.177], [3.987, 5.895, 23.42], [0.691, 7.873, 16.159], [6.57, 4.147, 22.317], [1.886, 9.462, 18.103], [10.382, 7.648, 23.847], [5.137, 4.146, 23.845], [2.693, 7.648, 23.796], [1.623, 2.525, 18.121], [9.421, 4.139, 19.776], [9.23, 9.395, 23.415], [2.727, 5.899, 21.839], [0.199, 2.398, 22.026], [5.446, 9.397, 22.027], [1.561, 4.163, 20.129], [9.231, 2.396, 23.416], [5.555, 0.7, 18.352], [0.311, 0.726, 18.318], [5.133, 0.646, 23.847], [2.942, 2.426, 19.698], [7.94, 0.648, 23.78], [10.38, 0.646, 23.844], [1.964, 9.482, 16.094], [4.586, 9.369, 18.192], [7.942, 4.149, 23.793], [4.338, 5.942, 18.03], [6.563, 0.647, 22.315], [7.973, 2.404, 21.832], [8.276, 9.384, 19.673], [0.202, 5.898, 22.031], [10.384, 4.145, 23.846], [1.549, 0.667, 20.068], [1.316, 0.647, 22.322], [9.231, 5.894, 23.418], [9.359, 0.709, 19.869], [1.688, 5.81, 18.172], [6.565, 7.647, 22.314], [6.809, 7.653, 20.22], [2.978, 5.864, 19.752], [3.38, 0.308, 15.33], [9.471, 2.399, 17.848], [2.725, 2.393, 21.84], [8.29, 5.9, 19.711], [5.447, 2.397, 22.027], [8.312, 2.43, 19.767], [9.571, 5.926, 17.949], [6.439, 5.0, 12.673], [5.296, 9.356, 14.829], [10.039, 4.191, 14.168], [0.66, 3.413, 12.641], [7.156, 8.881, 18.002], [3.446, 8.156, 15.604], [7.26, 0.563, 13.124], [6.86, 2.419, 18.414], [2.667, 6.078, 16.019], [6.283, 0.688, 16.443], [6.02, 5.072, 14.758], [8.439, 7.826, 16.303], [8.191, 3.723, 14.828], [0.86, 0.675, 16.322], [6.422, 7.077, 15.491], [0.41, 7.665, 18.448], [2.82, 2.416, 15.896], [7.619, 2.379, 16.367], [4.277, 2.364, 17.981], [6.166, 3.898, 16.524]]}, "structure_after_r2SCAN": {"cell_angstrom": [10.5, 10.5, 29.0], "elements": "O O O O O O O O Si O Si O O O Si O Si O O Si O Si O O Si Si Si O O O Si O O O Si O Si O O O Si O O O O O O O O Si Si Si Si O Si O O O O Si O O Si O Si O Si O O O Si Si Hf O O Hf Hf O O O O Hf O O O O O Hf O Hf O O O O Hf O O Hf O Hf O Hf O O O O O O Hf O O O O Hf Hf Hf O Hf O O Hf O O O Hf O Hf O O O Hf Hf O O Hf O Hf O O O Hf O Hf O O Nd Lu O O O O O Nd O Lu Nd O O O Lu Nd Lu O O", "tags": "00101010110110110010100000011110010101010110100010100010111100111010101121212222121221211112112121121212221122221211212211212212212211211112121111111111111111111111", "positions_angstrom": [[5.346, 7.885, 5.472], [6.791, 5.822, 5.872], [8.415, 9.263, 9.395], [0.037, 2.566, 6.688], [8.849, 7.023, 10.391], [3.437, 4.273, 8.106], [8.934, 5.22, 12.2], [1.665, 0.792, 5.719], [3.939, 9.021, 11.331], [7.032, 0.744, 10.475], [1.586, 2.216, 6.482], [7.357, 4.804, 10.016], [0.456, 9.202, 10.366], [2.336, 8.826, 7.218], [8.134, 0.332, 9.36], [1.812, 3.402, 10.025], [7.77, 0.373, 6.32], [4.191, 5.452, 5.848], [7.907, 2.902, 11.7], [1.474, 7.513, 7.694], [5.47, 2.014, 12.129], [8.383, 5.905, 6.142], [7.542, 0.557, 7.916], [5.347, 9.317, 7.668], [9.937, 8.491, 5.932], [5.214, 8.133, 8.783], [2.143, 9.734, 5.857], [0.855, 3.481, 15.496], [5.029, 8.598, 12.374], [4.03, 8.514, 9.775], [10.494, 0.151, 10.89], [5.153, 6.782, 7.867], [8.458, 3.424, 8.007], [2.991, 2.464, 12.198], [2.932, 2.97, 8.921], [3.84, 0.134, 11.237], [5.375, 6.476, 6.27], [7.732, 8.778, 11.919], [8.534, 5.994, 7.767], [2.482, 8.37, 11.726], [9.028, 3.075, 6.509], [9.764, 10.388, 12.321], [9.924, 4.869, 9.741], [8.937, 9.77, 6.021], [0.612, 6.663, 11.539], [9.098, 7.178, 5.395], [3.725, 9.862, 5.416], [1.899, 6.135, 6.915], [9.561, 0.947, 9.808], [8.52, 4.809, 8.877], [7.805, 8.208, 10.416], [2.922, 4.879, 6.676], [5.168, 9.394, 6.039], [10.449, 7.977, 7.386], [8.389, 9.821, 12.953], [0.84, 8.941, 5.153], [6.408, 7.795, 9.803], [1.199, 1.133, 11.153], [8.435, 9.171, 14.388], [1.541, 2.687, 11.464], [6.382, 10.398, 5.606], [2.355, 1.893, 7.868], [1.339, 7.891, 10.706], [4.142, 2.311, 9.795], [6.986, 1.602, 11.841], [8.192, 1.866, 5.812], [4.115, 1.699, 11.306], [2.261, 3.598, 5.884], [1.679, 7.231, 9.268], [8.988, 4.465, 5.657], [9.814, 5.902, 10.981], [7.495, 4.48, 11.621], [3.977, 1.557, 22.681], [9.643, 8.64, 17.366], [2.688, 3.31, 23.051], [5.629, 6.753, 17.663], [1.311, 3.309, 21.581], [0.189, 8.559, 21.284], [7.969, 5.052, 21.09], [7.964, 8.554, 21.09], [3.833, 3.832, 14.552], [3.974, 8.557, 22.681], [4.087, 3.302, 19.186], [5.442, 5.058, 21.283], [5.128, 6.807, 23.102], [6.844, 3.32, 19.451], [2.715, 8.557, 21.098], [5.577, 3.313, 17.755], [6.836, 5.006, 17.51], [0.296, 3.39, 17.598], [4.075, -0.181, 19.206], [7.933, 6.806, 23.042], [6.803, -0.317, 19.38], [4.138, 6.791, 19.114], [1.311, 6.81, 21.583], [9.308, 6.818, 19.233], [2.683, -0.193, 23.052], [3.053, 8.563, 18.963], [1.668, 6.873, 19.458], [3.979, 5.057, 22.679], [0.398, 7.011, 15.34], [6.562, 3.308, 21.576], [1.8, 8.624, 17.296], [10.374, 6.81, 23.106], [5.13, 3.308, 23.103], [2.685, 6.81, 23.054], [1.611, 1.664, 17.409], [9.388, 3.342, 19.126], [9.222, 8.557, 22.674], [2.719, 5.061, 21.097], [0.192, 1.559, 21.285], [5.438, 8.559, 21.286], [1.54, 3.302, 19.396], [9.224, 1.558, 22.674], [5.554, -0.156, 17.699], [0.266, -0.063, 17.594], [5.125, -0.192, 23.105], [2.919, 1.557, 18.99], [7.932, -0.19, 23.038], [10.372, -0.192, 23.102], [1.713, 8.725, 15.273], [4.528, 8.564, 17.35], [7.935, 3.31, 23.051], [4.299, 5.047, 17.242], [6.555, -0.191, 21.573], [7.966, 1.566, 21.09], [8.263, 8.583, 19.007], [0.194, 5.06, 21.29], [10.376, 3.306, 23.104], [1.544, -0.182, 19.324], [1.309, -0.191, 21.581], [9.224, 5.056, 22.676], [9.347, -0.11, 19.145], [1.657, 5.039, 17.534], [6.558, 6.809, 21.572], [6.783, 6.786, 19.415], [3.012, 5.058, 19.023], [3.162, -0.425, 14.719], [9.475, 1.632, 17.182], [2.717, 1.555, 21.099], [8.235, 5.081, 18.968], [5.439, 1.559, 21.285], [8.291, 1.619, 19.036], [9.54, 5.106, 17.244], [6.306, 4.936, 12.524], [5.076, 8.672, 14.606], [9.941, 4.098, 14.037], [0.535, 3.426, 12.424], [7.094, 8.283, 17.368], [3.194, 7.394, 14.904], [7.463, 0.693, 13.122], [6.87, 1.559, 17.653], [2.541, 5.335, 15.418], [6.09, -0.056, 15.743], [5.898, 4.559, 14.563], [8.488, 7.414, 15.71], [8.104, 3.44, 14.532], [0.618, -0.126, 15.602], [6.166, 6.607, 15.446], [0.365, 6.824, 17.784], [2.836, 1.747, 15.295], [7.52, 1.582, 15.556], [4.238, 1.514, 17.335], [5.909, 2.884, 15.812]]}, "notes_on_the_results": {"known_limit": "Where our DFT code holds a lanthanide's 4f shell in the core, it uses pslibrary's PAW files with an added f projector. That projector was set by agreement with VASP, so a repeat in VASP isn't wholly independent. "}, "run_times": ["melt and quench of 2 cells with the learned potential PET-MAD, 64 runs (164 atoms): 2,451 to 6,297 s each on 4 vCPUs (AMD EPYC, Intel Xeon).", "r²SCAN relaxation in our DFT code, 128 runs (164 atoms): 128 to 1,250 s each on 16 vCPUs (AMD EPYC, Intel Xeon).", "HSE06 single point in our DFT code, 4 runs (164 atoms): 422 to 1,020 s each on 16 vCPUs (AMD EPYC, Intel Xeon)."]}